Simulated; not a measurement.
{"material": "amorphous SiO₂ on GaP", "family": "amorphous insulators on silicon, germanium and other cubic channels", "design": {"channel": "GaP", "host": "Si", "guest": null, "share": 0.1, "nitrogen": 0}, "what": "one periodic stack of amorphous SiO₂ and GaP(001), with two interfaces", "formula": "Ga48O102P40Si45", "method": "A stack is periodic, with two abrupt interfaces on GaP(001), and has no native oxide, interlayer, hydrogen or fixed charge. Both of the channel's faces end in Ga. The insulator has just enough extra anions to take the electrons of the faces' cut bonds. The insulator was melted and quenched between the faces by the learned potential PET-MAD, with every mass set to 25 u, under restraints that keep the channel whole, its back bonds free of anions, the anions apart and the film unpolarised. Then r²SCAN relaxed it for up to about eight steps at one k-point, with the channel's inner planes held, and lined up the two sides by the potentials at their atoms. The insulator's edges are medians over 6 cells of the glass alone, which PET-MAD quenched and r²SCAN relaxed. They are from PBE0 with 1/ε∞ of exact exchange, in one snapshot of PET-MAD's zero-point and 300 K vibrations. The channel's edges are HSE06's at r²SCAN's lattice, with the valence edge raised as spin–orbit coupling raises r²SCAN's. The code is our DFT code, but for the channel's lattice and spin–orbit shift and the glass's ε∞, which are VASP's.", "check_against_measurements": {"summary": "This method failed its check, against internal photoemission from one group on 12 channels and photoemission from seven groups on silicon. Between channels, a change in the insulator's conduction edge over the channel's valence edge was 0.68 eV off (root mean square), where 0.5 was allowed and predicting no change gives 0.70. A change of insulator was 0.69 eV off for electrons, against 0.64, and 0.87 for holes, against 0.92. Without silica, both were about twice as far off as predicting no change. Against internal photoemission, the conduction edges of insulators other than silica lay 0.5 eV too low on silicon, on average, and 0.5 eV too high on germanium. Barriers for holes were 0.7 eV too high on average, and Al₂O₃'s and HfO₂'s on silicon 0.9 to 2.3 eV too high. Nine of the alloy channels weren't compared, SiGe among them. The channel's gap, which the barrier for electrons subtracts, is unchecked, as are the density, the permittivity and the bonds.", "properties": {}}, "caveats": ["The potential feels no long-range field, and it sets where the ions near the interface end up, and so the interface's dipole. Melting eight pairs again in r²SCAN moved their mean barriers by up to 0.7 eV, and the standard errors leave that out.", "A stack has a gap if r²SCAN gives it over 0.3 eV at its one k-point. The others are averaged in, and the mean is unsound if they are the majority.", "By our own rule, a cell is partly crystallised if its cations' strongest Bragg peak is over half a perfect crystal's. Glassy ones have 0.15 to 0.4 of it, and some lie between.", "The hybrid's gaps of these glasses can miss those of real films by about 2 eV either way. Silica's is 9.9 eV against a measured 8.9 (Afanas'ev and Stesmans, 2000)."], "this_stack": {"electron_barrier_ev": 4.602, "hole_barrier_ev": 2.99, "r2scan_gap_at_one_k_point_ev": 1.278}, "mean_of_all_stacks": {"electron_barrier_ev": 3.518, "hole_barrier_ev": 4.075, "percent_with_a_gap": 100.0}, "partly_crystallised": false, "strongest_bragg_peak_of_the_cations": 0.29, "mean_atom_of_the_channel_faces": {"bonds_to_insulator_anions": 1.812, "bonds_to_insulator_cations": 0.125, "bonds_along_the_face": 0.0, "share_with_under_four_bonds": 0.188}, "largest_force_left_ev_angstrom": 0.082, "quench_ps": 13.8, "structure_from_learned_potential": {"lattice_angstrom": [[10.9, 0.0, 0.0], [0.0, 10.9, 0.0], [0.0, 0.0, 31.984]], "sites_fractional": [["Ga", 0.0312, 0.0425, 0.428], ["Ga", 0.2319, 0.2393, 0.4166], ["Ga", 0.0369, 0.5116, 0.4369], ["Ga", 0.248, 0.7512, 0.4198], ["Ga", 0.5332, 0.0344, 0.4142], ["Ga", 0.7357, 0.276, 0.4409], ["Ga", 0.5016, 0.5337, 0.4265], ["Ga", 0.736, 0.7223, 0.4344], ["P", 0.1275, 0.3893, 0.3829], ["P", 0.3787, 0.131, 0.3798], ["P", 0.1234, 0.8872, 0.384], ["P", 0.3781, 0.6346, 0.3772], ["P", 0.6207, 0.3826, 0.3888], ["P", 0.8706, 0.143, 0.3918], ["P", 0.6382, 0.8728, 0.3865], ["P", 0.8863, 0.6222, 0.391], ["Ga", 0.9964, 0.255, 0.3431], ["Ga", 0.2501, 0.9969, 0.3392], ["Ga", 0.9993, 0.7498, 0.3436], ["Ga", 0.2552, 0.5053, 0.339], ["Ga", 0.5095, 0.2604, 0.3405], ["Ga", 0.7587, 0.0078, 0.3436], ["Ga", 0.5068, 0.7589, 0.3398], ["Ga", 0.757, 0.502, 0.3452], ["P", 0.125, 0.125, 0.2982], ["P", 0.375, 0.375, 0.2982], ["P", 0.125, 0.625, 0.2982], ["P", 0.375, 0.875, 0.2982], ["P", 0.625, 0.125, 0.2982], ["P", 0.875, 0.375, 0.2982], ["P", 0.625, 0.625, 0.2982], ["P", 0.875, 0.875, 0.2982], ["Ga", 0.0, 0.0, 0.2556], ["Ga", 0.25, 0.25, 0.2556], ["Ga", 0.0, 0.5, 0.2556], ["Ga", 0.25, 0.75, 0.2556], ["Ga", 0.5, 0.0, 0.2556], ["Ga", 0.75, 0.25, 0.2556], ["Ga", 0.5, 0.5, 0.2556], ["Ga", 0.75, 0.75, 0.2556], ["P", 0.125, 0.375, 0.213], ["P", 0.375, 0.125, 0.213], ["P", 0.125, 0.875, 0.213], ["P", 0.375, 0.625, 0.213], ["P", 0.625, 0.375, 0.213], ["P", 0.875, 0.125, 0.213], ["P", 0.625, 0.875, 0.213], ["P", 0.875, 0.625, 0.213], ["Ga", 0.0, 0.25, 0.1704], ["Ga", 0.25, 0.0, 0.1704], ["Ga", 0.0, 0.75, 0.1704], ["Ga", 0.25, 0.5, 0.1704], ["Ga", 0.5, 0.25, 0.1704], ["Ga", 0.75, 0.0, 0.1704], ["Ga", 0.5, 0.75, 0.1704], ["Ga", 0.75, 0.5, 0.1704], ["P", 0.125, 0.125, 0.1278], ["P", 0.375, 0.375, 0.1278], ["P", 0.125, 0.625, 0.1278], ["P", 0.375, 0.875, 0.1278], ["P", 0.625, 0.125, 0.1278], ["P", 0.875, 0.375, 0.1278], ["P", 0.625, 0.625, 0.1278], ["P", 0.875, 0.875, 0.1278], ["Ga", 0.001, 0.0009, 0.0853], ["Ga", 0.2517, 0.2443, 0.0848], ["Ga", 0.0, 0.4951, 0.0843], ["Ga", 0.2539, 0.7464, 0.0885], ["Ga", 0.5068, 0.9962, 0.0845], ["Ga", 0.7541, 0.249, 0.0845], ["Ga", 0.5055, 0.4899, 0.0871], ["Ga", 0.7558, 0.7446, 0.0867], ["P", 0.1271, 0.368, 0.0407], ["P", 0.3798, 0.1243, 0.0409], ["P", 0.1292, 0.8697, 0.0447], ["P", 0.371, 0.611, 0.0494], ["P", 0.6252, 0.3689, 0.042], ["P", 0.8776, 0.1215, 0.0398], ["P", 0.6428, 0.8726, 0.0446], ["P", 0.8668, 0.6146, 0.0413], ["Ga", 0.0129, 0.2337, 0.9993], ["Ga", 0.2929, 0.9579, 0.0088], ["Ga", 0.0095, 0.731, 0.0071], ["Ga", 0.2425, 0.5074, 0.0015], ["Ga", 0.5267, 0.2276, 0.997], ["Ga", 0.7425, 0.0118, 0.9952], ["Ga", 0.5155, 0.7283, 0.017], ["Ga", 0.7259, 0.5017, 0.9964], ["Si", 0.2773, 0.2614, 0.595], ["O", 0.6015, 0.0871, 0.9869], ["O", 0.8876, 0.2663, 0.8412], ["Si", 0.4731, 0.6338, 0.7204], ["O", 0.3456, 0.7452, 0.4665], ["O", 0.6927, 0.3278, 0.8758], ["O", 0.7792, 0.3505, 0.4893], ["O", 0.5944, 0.1425, 0.4568], ["O", 0.8048, 0.7967, 0.4782], ["O", 0.9524, 0.8394, 0.6859], ["Si", 0.6459, 0.9872, 0.8279], ["O", 0.0741, 0.8186, 0.8259], ["Si", 0.803, 0.838, 0.6816], ["Si", 0.8599, 0.7353, 0.5194], ["Si", 0.4612, 0.9426, 0.6166], ["O", 0.4873, 0.2941, 0.9485], ["Si", 0.7093, 0.3661, 0.683], ["O", 0.3283, 0.414, 0.6868], ["O", 0.8155, 0.9778, 0.9466], ["O", 0.0593, 0.6315, 0.8927], ["Si", 0.3996, 0.116, 0.8251], ["O", 0.542, 0.4758, 0.8152], ["O", 0.0578, 0.4065, 0.907], ["O", 0.7887, 0.0601, 0.5689], ["O", 0.3766, 0.9717, 0.5767], ["O", 0.9398, 0.5748, 0.6278], ["O", 0.4166, 0.4226, 0.8836], ["O", 0.5005, 0.0085, 0.8207], ["O", 0.9974, 0.7918, 0.5297], ["O", 0.1675, 0.2418, 0.6288], ["O", 0.9703, 0.0398, 0.8296], ["O", 0.7797, 0.4302, 0.9491], ["O", 0.0359, 0.1956, 0.6958], ["O", 0.3808, 0.4927, 0.4646], ["Si", 0.7409, 0.268, 0.8309], ["Si", 0.1083, 0.6844, 0.9358], ["O", 0.563, 0.7052, 0.5929], ["O", 0.7021, 0.6194, 0.7825], ["O", 0.2381, 0.6437, 0.8117], ["O", 0.5778, 0.1522, 0.5467], ["O", 0.3277, 0.0891, 0.869], ["O", 0.3603, 0.9961, 0.7213], ["O", 0.3635, 0.5845, 0.6102], ["O", 0.3237, 0.6371, 0.7184], ["O", 0.6201, 0.6187, 0.4512], ["O", 0.8084, 0.3861, 0.6451], ["Si", 0.0813, 0.6125, 0.633], ["O", 0.1101, 0.5995, 0.9802], ["O", 0.6356, 0.5545, 0.9006], ["O", 0.6042, 0.0495, 0.728], ["Si", 0.7428, 0.0851, 0.71], ["Si", 0.4349, 0.3955, 0.8338], ["O", 0.4624, 0.2481, 0.8278], ["Si", 0.3006, 0.6086, 0.4808], ["O", 0.3929, 0.8259, 0.9892], ["O", 0.7135, 0.3546, 0.7919], ["O", 0.7247, 0.4497, 0.7239], ["Si", 0.4356, 0.323, 0.6699], ["Si", 0.1926, 0.5053, 0.8001], ["O", 0.0428, 0.1979, 0.9465], ["Si", 0.1166, 0.2711, 0.9092], ["O", 0.1162, 0.7578, 0.6358], ["Si", 0.7098, 0.7008, 0.5984], ["Si", 0.4607, 0.6824, 0.6281], ["O", 0.3421, 0.482, 0.9587], ["O", 0.5277, 0.7491, 0.7473], ["O", 0.9522, 0.1469, 0.6194], ["Si", 0.9232, 0.0395, 0.5863], ["O", 0.893, 0.4049, 0.5633], ["Si", 0.0088, 0.1249, 0.7393], ["Si", 0.2622, 0.9664, 0.8835], ["O", 0.7065, 0.1235, 0.8228], ["O", 0.1463, 0.1462, 0.45], ["O", 0.2882, 0.6027, 0.5305], ["O", 0.8653, 0.0787, 0.7407], ["O", 0.2943, 0.1006, 0.79], ["Si", 0.0023, 0.1852, 0.8275], ["O", 0.3974, 0.2643, 0.6247], ["Si", 0.2175, 0.7874, 0.8163], ["Si", 0.3768, 0.3689, 0.928], ["O", 0.0202, 0.7907, 0.9542], ["O", 0.3967, 0.0641, 0.4982], ["O", 0.0005, 0.9461, 0.4709], ["Si", 0.0714, 0.1483, 0.6494], ["O", 0.3219, 0.9421, 0.9305], ["O", 0.1335, 0.5479, 0.6745], ["O", 0.4436, 0.2177, 0.7059], ["Si", 0.0073, 0.504, 0.8727], ["O", 0.9415, 0.9091, 0.6095], ["O", 0.6845, 0.8684, 0.7997], ["Si", 0.8478, 0.4735, 0.6068], ["O", 0.7638, 0.9809, 0.6745], ["Si", 0.2553, 0.9956, 0.7562], ["O", 0.1361, 0.5622, 0.59], ["Si", 0.0379, 0.8785, 0.6465], ["O", 0.5186, 0.6387, 0.6719], ["Si", 0.8821, 0.4394, 0.5128], ["O", 0.4755, 0.039, 0.6541], ["O", 0.0655, 0.4841, 0.8269], ["O", 0.2967, 0.4124, 0.8155], ["O", 0.1661, 0.6163, 0.4529], ["Si", 0.4743, 0.0735, 0.703], ["O", 0.0137, 0.038, 0.547], ["O", 0.7567, 0.7913, 0.7265], ["Si", 0.2718, 0.5341, 0.5742], ["O", 0.7772, 0.7704, 0.5603], ["Si", 0.6157, 0.673, 0.9283], ["O", 0.1189, 0.0039, 0.6531], ["O", 0.7284, 0.7657, 0.9269], ["O", 0.8566, 0.5872, 0.5133], ["O", 0.296, 0.8453, 0.856], ["Si", 0.7783, 0.8947, 0.907], ["O", 0.2799, 0.3882, 0.5694], ["O", 0.5153, 0.5079, 0.7419], ["O", 0.8602, 0.5064, 0.8748], ["O", 0.2594, 0.1602, 0.5583], ["O", 0.7308, 0.555, 0.5946], ["O", 0.2565, 0.2789, 0.9252], ["O", 0.4887, 0.7456, 0.9196], ["Si", 0.5425, 0.0886, 0.502], ["O", 0.1061, 0.2119, 0.8631], ["O", 0.2034, 0.9362, 0.5209], ["O", 0.171, 0.4823, 0.7509], ["O", 0.5706, 0.3797, 0.6638], ["O", 0.6195, 0.9629, 0.5133], ["Si", 0.304, 0.0323, 0.5381], ["O", 0.1155, 0.9668, 0.8893], ["O", 0.6727, 0.9499, 0.8769], ["O", 0.1136, 0.018, 0.743], ["Si", 0.7427, 0.4491, 0.8994], ["O", 0.0055, 0.4265, 0.4844], ["O", 0.4057, 0.8187, 0.6364], ["Si", 0.6528, 0.0218, 0.5596], ["Si", 0.3662, 0.8015, 0.9387], ["O", 0.7316, 0.2213, 0.6932], ["Si", 0.6685, 0.7557, 0.7652], ["O", 0.7509, 0.7561, 0.6435], ["O", 0.252, 0.715, 0.9305], ["Si", 0.2405, 0.5174, 0.7073], ["O", 0.6002, 0.944, 0.5977], ["O", 0.8967, 0.8626, 0.879], ["O", 0.6072, 0.6274, 0.9788], ["Si", 0.0115, 0.9209, 0.8555], ["Si", 0.6426, 0.4799, 0.7706], ["O", 0.0357, 0.2138, 0.7794], ["Si", 0.0542, 0.9258, 0.5164], ["O", 0.2613, 0.8596, 0.7758]]}, "structure_after_r2scan": {"lattice_angstrom": [[10.9, 0.0, 0.0], [0.0, 10.9, 0.0], [0.0, 0.0, 31.984]], "sites_fractional": [["Ga", 0.0284, 0.0345, 0.4268], ["Ga", 0.2273, 0.2378, 0.4173], ["Ga", 0.0297, 0.5138, 0.4361], ["Ga", 0.2402, 0.7527, 0.4187], ["Ga", 0.5273, 0.0313, 0.4151], ["Ga", 0.728, 0.2741, 0.4395], ["Ga", 0.496, 0.5341, 0.4247], ["Ga", 0.7325, 0.7255, 0.4333], ["P", 0.1247, 0.3886, 0.3832], ["P", 0.3749, 0.1301, 0.3801], ["P", 0.1214, 0.8872, 0.3809], ["P", 0.3727, 0.636, 0.3759], ["P", 0.6157, 0.382, 0.3877], ["P", 0.8661, 0.1403, 0.3925], ["P", 0.6344, 0.8739, 0.3857], ["P", 0.8831, 0.6238, 0.3902], ["Ga", 0.9948, 0.2532, 0.3439], ["Ga", 0.2507, 0.9978, 0.3385], ["Ga", 0.9976, 0.7481, 0.3427], ["Ga", 0.2525, 0.5027, 0.3389], ["Ga", 0.5069, 0.2578, 0.3404], ["Ga", 0.757, 0.0076, 0.3437], ["Ga", 0.5052, 0.758, 0.3395], ["Ga", 0.7549, 0.5013, 0.3452], ["P", 0.125, 0.125, 0.2982], ["P", 0.375, 0.375, 0.2982], ["P", 0.125, 0.625, 0.2982], ["P", 0.375, 0.875, 0.2982], ["P", 0.625, 0.125, 0.2982], ["P", 0.875, 0.375, 0.2982], ["P", 0.625, 0.625, 0.2982], ["P", 0.875, 0.875, 0.2982], ["Ga", 0.0, 0.0, 0.2556], ["Ga", 0.25, 0.25, 0.2556], ["Ga", 0.0, 0.5, 0.2556], ["Ga", 0.25, 0.75, 0.2556], ["Ga", 0.5, 0.0, 0.2556], ["Ga", 0.75, 0.25, 0.2556], ["Ga", 0.5, 0.5, 0.2556], ["Ga", 0.75, 0.75, 0.2556], ["P", 0.125, 0.375, 0.213], ["P", 0.375, 0.125, 0.213], ["P", 0.125, 0.875, 0.213], ["P", 0.375, 0.625, 0.213], ["P", 0.625, 0.375, 0.213], ["P", 0.875, 0.125, 0.213], ["P", 0.625, 0.875, 0.213], ["P", 0.875, 0.625, 0.213], ["Ga", 0.0, 0.25, 0.1704], ["Ga", 0.25, 0.0, 0.1704], ["Ga", 0.0, 0.75, 0.1704], ["Ga", 0.25, 0.5, 0.1704], ["Ga", 0.5, 0.25, 0.1704], ["Ga", 0.75, 0.0, 0.1704], ["Ga", 0.5, 0.75, 0.1704], ["Ga", 0.75, 0.5, 0.1704], ["P", 0.125, 0.125, 0.1278], ["P", 0.375, 0.375, 0.1278], ["P", 0.125, 0.625, 0.1278], ["P", 0.375, 0.875, 0.1278], ["P", 0.625, 0.125, 0.1278], ["P", 0.875, 0.375, 0.1278], ["P", 0.625, 0.625, 0.1278], ["P", 0.875, 0.875, 0.1278], ["Ga", 0.9999, 0.0016, 0.0845], ["Ga", 0.2487, 0.2459, 0.0841], ["Ga", 0.9971, 0.497, 0.0836], ["Ga", 0.2514, 0.749, 0.0875], ["Ga", 0.5029, 0.9986, 0.0841], ["Ga", 0.7511, 0.2507, 0.0835], ["Ga", 0.503, 0.4915, 0.0865], ["Ga", 0.7524, 0.7471, 0.086], ["P", 0.1218, 0.3678, 0.0394], ["P", 0.3752, 0.1241, 0.0396], ["P", 0.1277, 0.8719, 0.0427], ["P", 0.366, 0.6102, 0.0482], ["P", 0.6194, 0.3692, 0.0402], ["P", 0.8712, 0.1198, 0.0388], ["P", 0.6365, 0.8743, 0.0434], ["P", 0.8607, 0.6151, 0.0402], ["Ga", 0.003, 0.2349, 0.9976], ["Ga", 0.2876, 0.9619, 0.0032], ["Ga", 0.0036, 0.7335, 0.0065], ["Ga", 0.2353, 0.5084, 0.9997], ["Ga", 0.5171, 0.2286, 0.9943], ["Ga", 0.732, 0.0136, 0.9933], ["Ga", 0.5093, 0.729, 0.0156], ["Ga", 0.7182, 0.5042, 0.9941], ["Si", 0.2649, 0.2691, 0.5955], ["O", 0.5922, 0.0889, 0.9827], ["O", 0.8728, 0.2665, 0.8379], ["Si", 0.4605, 0.6399, 0.7177], ["O", 0.341, 0.7464, 0.4645], ["O", 0.6788, 0.3278, 0.8737], ["O", 0.7669, 0.3561, 0.4863], ["O", 0.5796, 0.1436, 0.4566], ["O", 0.7961, 0.8071, 0.4765], ["O", 0.9366, 0.8496, 0.6813], ["Si", 0.6282, 0.9905, 0.826], ["O", 0.061, 0.8201, 0.8262], ["Si", 0.7872, 0.8445, 0.6801], ["Si", 0.8456, 0.7395, 0.5179], ["Si", 0.4499, 0.9524, 0.6183], ["O", 0.4717, 0.2934, 0.946], ["Si", 0.6938, 0.3718, 0.6818], ["O", 0.3104, 0.4231, 0.6844], ["O", 0.8014, 0.9767, 0.9444], ["O", 0.0435, 0.632, 0.8918], ["Si", 0.3802, 0.1155, 0.8257], ["O", 0.5233, 0.476, 0.8129], ["O", 0.0371, 0.4067, 0.9049], ["O", 0.7707, 0.0814, 0.5672], ["O", 0.3686, 0.9823, 0.5777], ["O", 0.9249, 0.5819, 0.624], ["O", 0.3955, 0.4201, 0.8806], ["O", 0.4822, 0.01, 0.8191], ["O", 0.9843, 0.7893, 0.5293], ["O", 0.156, 0.2535, 0.6297], ["O", 0.9617, 0.0424, 0.8264], ["O", 0.7675, 0.4307, 0.9466], ["O", 0.0123, 0.1959, 0.6923], ["O", 0.3736, 0.4938, 0.462], ["Si", 0.7257, 0.2696, 0.8285], ["Si", 0.0952, 0.6833, 0.9347], ["O", 0.5474, 0.7171, 0.5907], ["O", 0.6841, 0.6236, 0.7812], ["O", 0.2262, 0.6462, 0.8123], ["O", 0.5567, 0.1641, 0.5459], ["O", 0.319, 0.0918, 0.8717], ["O", 0.345, 0.0065, 0.7238], ["O", 0.3495, 0.595, 0.6085], ["O", 0.3116, 0.647, 0.7146], ["O", 0.6171, 0.6192, 0.4475], ["O", 0.7908, 0.3942, 0.6433], ["Si", 0.0659, 0.6211, 0.6293], ["O", 0.1003, 0.5989, 0.9789], ["O", 0.619, 0.5528, 0.8985], ["O", 0.5887, 0.0601, 0.7286], ["Si", 0.726, 0.0918, 0.7093], ["Si", 0.4156, 0.3954, 0.8308], ["O", 0.4413, 0.2482, 0.8242], ["Si", 0.2953, 0.61, 0.4792], ["O", 0.384, 0.8219, 0.9876], ["O", 0.6967, 0.3576, 0.79], ["O", 0.7092, 0.4548, 0.7226], ["Si", 0.4194, 0.3306, 0.6699], ["Si", 0.1765, 0.5113, 0.7982], ["O", 0.0262, 0.1981, 0.9445], ["Si", 0.0993, 0.2732, 0.9074], ["O", 0.0964, 0.7674, 0.6294], ["Si", 0.694, 0.7086, 0.5965], ["Si", 0.4479, 0.6911, 0.6267], ["O", 0.332, 0.486, 0.956], ["O", 0.5157, 0.7563, 0.7436], ["O", 0.9497, 0.1601, 0.6112], ["Si", 0.9082, 0.0518, 0.5801], ["O", 0.875, 0.4131, 0.5611], ["Si", 0.9925, 0.1282, 0.737], ["Si", 0.2476, 0.9699, 0.8841], ["O", 0.6887, 0.1263, 0.8198], ["O", 0.1362, 0.1446, 0.4485], ["O", 0.2816, 0.6035, 0.5284], ["O", 0.8489, 0.0833, 0.7394], ["O", 0.2661, 0.0935, 0.7941], ["Si", 0.9902, 0.1885, 0.8247], ["O", 0.3856, 0.269, 0.6246], ["Si", 0.2037, 0.79, 0.8162], ["Si", 0.3612, 0.3697, 0.9259], ["O", 0.0094, 0.7913, 0.9531], ["O", 0.3773, 0.0686, 0.4985], ["O", 0.0228, 0.9184, 0.4655], ["Si", 0.0572, 0.1557, 0.6461], ["O", 0.3044, 0.9401, 0.9316], ["O", 0.1201, 0.5616, 0.6712], ["O", 0.4247, 0.2276, 0.7066], ["Si", 0.9906, 0.5065, 0.8708], ["O", 0.9261, 0.9232, 0.6044], ["O", 0.6686, 0.874, 0.797], ["Si", 0.83, 0.4808, 0.605], ["O", 0.7437, 0.9864, 0.674], ["Si", 0.2354, 0.9964, 0.7567], ["O", 0.1228, 0.568, 0.5867], ["Si", 0.0205, 0.8881, 0.6417], ["O", 0.5086, 0.6424, 0.6694], ["Si", 0.8678, 0.4451, 0.5108], ["O", 0.4583, 0.0475, 0.656], ["O", 0.05, 0.4882, 0.825], ["O", 0.2795, 0.4141, 0.811], ["O", 0.161, 0.6174, 0.4506], ["Si", 0.4574, 0.0835, 0.7047], ["O", 0.9805, 0.0394, 0.5363], ["O", 0.7461, 0.7916, 0.7247], ["Si", 0.2602, 0.5399, 0.573], ["O", 0.761, 0.7756, 0.5577], ["Si", 0.6023, 0.6731, 0.9257], ["O", 0.1044, 0.0116, 0.6483], ["O", 0.7149, 0.7648, 0.9222], ["O", 0.8398, 0.5926, 0.5086], ["O", 0.2828, 0.852, 0.8552], ["Si", 0.7624, 0.8969, 0.9045], ["O", 0.2705, 0.3939, 0.5688], ["O", 0.4995, 0.5142, 0.7397], ["O", 0.843, 0.509, 0.8717], ["O", 0.242, 0.1664, 0.5594], ["O", 0.7134, 0.5627, 0.5923], ["O", 0.2378, 0.2837, 0.9246], ["O", 0.4752, 0.746, 0.9168], ["Si", 0.5234, 0.0942, 0.5024], ["O", 0.093, 0.2163, 0.8607], ["O", 0.1888, 0.9378, 0.5268], ["O", 0.1541, 0.4976, 0.7485], ["O", 0.5548, 0.3852, 0.663], ["O", 0.6024, 0.9716, 0.5149], ["Si", 0.2894, 0.0381, 0.5402], ["O", 0.101, 0.9726, 0.8884], ["O", 0.6562, 0.9533, 0.8747], ["O", 0.0975, 0.0217, 0.74], ["Si", 0.728, 0.4496, 0.8972], ["O", 0.9931, 0.43, 0.4831], ["O", 0.3941, 0.8267, 0.6366], ["Si", 0.6351, 0.0373, 0.5606], ["Si", 0.3534, 0.7982, 0.9375], ["O", 0.7171, 0.2263, 0.6906], ["Si", 0.6547, 0.76, 0.7632], ["O", 0.7366, 0.7646, 0.6412], ["O", 0.2388, 0.7139, 0.9279], ["Si", 0.2248, 0.5293, 0.7049], ["O", 0.589, 0.9589, 0.5995], ["O", 0.881, 0.8689, 0.8763], ["O", 0.5991, 0.6307, 0.9765], ["Si", 0.9984, 0.9256, 0.8542], ["Si", 0.6255, 0.4839, 0.7692], ["O", 0.0225, 0.2187, 0.7764], ["Si", 0.0444, 0.9199, 0.5148], ["O", 0.2412, 0.8576, 0.7739]]}, "definitions": "The barrier for holes is the channel's valence edge less the insulator's, and that for electrons is the insulator's conduction edge less the channel's. By our own rule, the glass's valence edge passes over one filled level for every 20 anions, which in oxides usually puts it 0.2 to 0.7 eV under the highest, and with nitrogen can put it further. Its conduction edge passes over up to as many empty levels that are spread over fewer than ten atoms.", "run_times": ["r²SCAN and HSE06 on the channel's crystal in our DFT code (8 atoms): 15 s on 16 vCPUs (AMD EPYC).", "melt, quench and vibrations of the glass with PET-MAD, 6 runs (117 atoms): 2,438 to 2,602 s each on 4 vCPUs (AMD EPYC).", "r²SCAN relaxation of the glass in our DFT code, 6 runs (117 atoms): 114 to 294 s each on 16 vCPUs (AMD EPYC, Intel Xeon).", "levels of the glass in our DFT code, once with HSE06 and twice with dielectric-dependent PBE0, 6 runs (117 atoms): 205 to 374 s each on 16 vCPUs (AMD EPYC, Intel Xeon).", "melt and quench of the insulator on the channel with PET-MAD, 10 runs (235 atoms): 798 to 3,102 s each on 16 vCPUs (AMD EPYC, Intel Xeon).", "r²SCAN relaxation of the stack in our DFT code, 10 runs (235 atoms): 134 to 556 s each on 16 vCPUs (AMD EPYC, Intel Xeon)."]}